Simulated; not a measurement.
{"formula": "Lu(CH3ON)2(HCO2)3", "space_group": "C2", "property": "relaxed structure and formation energy", "method": {"name": "r²SCAN", "program": "dft", "known_error": "On compounds other than oxides and halides in our tests, it missed measured formation enthalpies by 0.06 eV per atom and volumes by 1.6% on average. Its competing phases and elements may have used any of our builds. Put on one zero, their energies agreed within 0.13 meV per atom in nine of ten, but about one magnetic run in fifty ended in another state."}, "notes": ["The hull is built from a list of measured and predicted phases of these elements, in the same method. Most of those were relaxed by a learned potential and then loosely by DFT, which in a few left the potential's cell as it was.", "The formation energy leaves out zero-point energy, which matters with so much hydrogen, and in our tests those of compounds rich in N–H bonds lay 0.06 to 0.19 eV per atom below their measured enthalpies.", "An organic compound can lie far above the hull and still keep, since its bonds change only over high barriers.", "A label such as H1 counts that element's sites, in the structure's order.", "Another structure of this formula may hold other molecules, as an isomer does, and then isn't a form of the same compound.", "The gap in r²SCAN is typically 20 to 30% too narrow, by our tests."], "values": {"formation_energy_eV_per_atom": -1.052, "energy_above_hull_meV_per_atom": 119, "cohesive_energy_eV_per_atom": 4.88, "band_gap_eV": 5.06, "gap_is_direct": false, "least_direct_gap_eV": 5.15, "density_g_per_cm3": 2.77, "volume_Å3_per_atom": 9.58, "magnetic_order": "none", "dimensions_of_bonding": 3, "is_polar": true, "nearest_neighbours_Å": {"N–H": 1.01, "H–C": 1.09, "C–O": 1.24, "Lu–O": 2.26}, "neighbours": {"N": "2 H at 1.01 and 1.02 Å (121° apart) and 1 C at 1.31 Å", "H1, H2 and H4": "1 C at 1.09 to 1.10 Å", "H3 and H5": "1 N at 1.01 to 1.02 Å, facing 1 O at 2.00 to 2.10 Å (N–H···O 150 to 166°)", "Lu": "8 O at 2.26 to 2.38 Å", "C1 and C3": "1 H at 1.09 to 1.10 Å and 2 O at 1.24 to 1.27 Å (O–C–O 124°)", "C2": "1 H at 1.10 Å, 1 O at 1.25 Å and 1 N at 1.31 Å (O–C–N 125°)", "O1, O2, O3 and O4": "1 C at 1.24 to 1.27 Å and 1 Lu at 2.26 to 2.38 Å"}, "lowest_mixture_of_other_formulas": [{"formula": "NH4HCO3", "space_group": "Pccn", "share_of_atoms": 0.4, "formation_energy_eV_per_atom": -0.936, "structure_is_from": "the Materials Project"}, {"formula": "Lu(CO3)(OH)", "space_group": "P2_12_12_1", "share_of_atoms": 0.28, "formation_energy_eV_per_atom": -2.294, "structure_is_by_analogy": true}, {"formula": "NH4CH2O2N", "space_group": "Ibam", "share_of_atoms": 0.22, "formation_energy_eV_per_atom": -0.701, "structure_is_from": "the Materials Project"}, {"formula": "C", "share_of_atoms": 0.1}], "energy_above_that_mixture_meV_per_atom": 119}, "measured": ["Measured at an unlisted temperature: a = 11.081 Å, b = 7.023 Å, c = 6.485 Å and β = 109.13° (Samarasekere et al., Crystal Growth & Design, 2015; COD 4512651). The relaxed volume is 0.5% larger. In the measured cell, the relaxed fractional coordinates put every atom but H within 0.07 Å of its measured place, and every H within 0.20 Å. A measured place of H is often rough, above all where it was found with X-rays, which hardly see H and put it too near the atom that it is bonded to.", "Measured: volume 9.54 Å³/atom (293 K, diffraction)."], "structure": {"cell": {"a": 11.142, "b": 7.02, "c": 6.472, "beta": 108.87}, "sites": [["N", "4c", 0.151, 0, 0.9665], ["H", "2a", 0, 0.3938, 0], ["H", "4c", 0.0089, 0.0236, 0.6787], ["H", "4c", 0.1245, 0.8623, 0.9706], ["H", "4c", 0.1867, 0.8456, 0.3822], ["H", "4c", 0.2208, 0.0586, 0.094], ["Lu", "2b", 0, 0.4818, 0.5], ["C", "2a", 0, 0.5492, 0], ["C", "4c", 0.0873, 0.1008, 0.7954], ["C", "4c", 0.2378, 0.7782, 0.5399], ["O", "4c", 0.0037, 0.6335, 0.83], ["O", "4c", 0.111, 0.2695, 0.7627], ["O", "4c", 0.1478, 0.3156, 0.3708], ["O", "4c", 0.1743, 0.6672, 0.6187]], "relaxed_in": "r²SCAN", "before_relaxation": {"source": "a measured one from the Crystallography Open Database", "space_group": "C2", "cell": {"a": 11.081, "b": 7.023, "c": 6.485, "beta": 109.13}, "sites": [["N", "4c", 0.153, 0, 0.9634], ["H", "2a", 0, 0.4126, 0], ["H", "4c", 0.0202, 0.037, 0.6924], ["H", "4c", 0.1326, 0.8821, 0.9766], ["H", "4c", 0.1954, 0.821, 0.3942], ["H", "4c", 0.2173, 0.0517, 0.0633], ["Lu", "2b", 0, 0.48, 0.5], ["C", "2a", 0, 0.5451, 0], ["C", "4c", 0.0881, 0.0974, 0.7958], ["C", "4c", 0.2357, 0.7745, 0.5343], ["O", "4c", 0.0062, 0.6278, 0.8329], ["O", "4c", 0.1091, 0.2648, 0.762], ["O", "4c", 0.1522, 0.3188, 0.378], ["O", "4c", 0.1707, 0.6732, 0.6152]]}}, "notes_on_the_results": {"notes": ["DFT reaches this structure both by itself and after a learned potential has taken the relaxation's first steps. No distortion of lower symmetry was looked for, except any that an order of spins or orbitals brings, so the crystal may be unstable against one.", "The formation energy is relative to N₂ molecules, H₂ molecules, hcp Lu (ferromagnetic in r²SCAN, unlike the real metal; the moments lower that metal by about 25 meV per Lu atom), graphite and O₂ molecules.", "Another structure of this formula, a measured one (COD 4512642) in space group C222_1, lies 7 meV per atom below the crystal. That structure has a formation energy of −1.059 eV per atom and 10.1 Å³ per atom, and is listed with 50 atoms in its primitive cell. On its own mesh of k-points, that structure's gap is 5.0 eV in r²SCAN.", "The relaxed crystal is itself among the listed phases, one from the Materials Project, and the Materials Project or the COD lists a sample in its space group.", "No moments survive from a start with parallel spins.", "The band gap is indirect, from the zone-boundary point k = (1, 0, −0.5) to a point near k = (0.02, 0.52, 0.49). The least direct gap lies at a point near k = (0.99, 0.36, −0.5). Here k is in the reciprocal axes of the conventional cell."]}, "run_times": {"relaxation_and_ground_state": ["The learned potential PET-MAD, first guess at the structure, which DFT may not use (25 atoms): 14 s on 4 vCPUs (Intel Xeon).", "r²SCAN single point, 3 runs (25 atoms): from 7 s (48 k-points, spin-polarised) to 13 s (180 k-points) on 16 vCPUs (AMD EPYC), summing to 29 s.", "r²SCAN relaxation, 2 runs (25 atoms): 14 s (24 k-points, 9 steps) and 16 s (48 k-points, 8 steps) on 16 vCPUs (AMD EPYC).", "r²SCAN single point with band energies, 2 runs (25 atoms, 48 k-points): 12 s (bands at 46 k-points) and 14 s (bands at 98 k-points) on 16 vCPUs (AMD EPYC).", "r²SCAN single point with band energies (25 atoms, 48 k-points, bands at 15 k-points): 19 s on 4 vCPUs (AMD EPYC).", "Together these used 25 vCPU-minutes."]}}